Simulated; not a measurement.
{"subject": "Diffusion of one Sn adatom at a close-packed step of Mo(110)", "series": ["Adatoms at a close-packed step of Mo(110), in which the adatom changes", "Sn adatoms at a close-packed step of metals' bcc (110) faces, in which the substrate's metal changes"], "substrate": "The cell has Mo₈₀ and one adatom, in 10.89 × 11.76 Å at 90°, and is 24.7 Å high. It was cut from the bcc crystal (a = 3.143 Å in r²SCAN+rVV10), with close-packed rows along x, and its lowest 40 atoms are held. The slab is the vicinal (5 4 1) face, whose straight steps have no kinks and lie only four or five rows apart. The clean slab was relaxed in each semilocal method, also from one random shake, which found nothing lower by over 0.02 eV. No other reconstruction was tried, whatever the real face does.", "method": {"r²SCAN+rVV10": "Plane-wave PAW in the DFT code, with a cutoff of 450 eV (the middle of a smooth one), 3 × 3 k-points centred on Γ, Gaussian smearing of 0.15 eV extrapolated to zero, and a dipole correction. Sites and saddles were run without spin, unless a test of each found a lower magnetic state. Each site and saddle is converged to 0.03 eV/Å on DFT's own forces, and each saddle's DFT curvature along its path is negative or nearly zero, unless a doubt says otherwise. Forces had an SCF tolerance of 1e-6 eV an atom, which is looser than the default. Each energy had the default, and the program's search for lower electronic states. In a magnetic slab that search keeps the order of the slab's moments.", "PBEsol": "Converged in the same way at its own lattice constant (-0.4%), with a cutoff of 420 eV. Its points began at r²SCAN+rVV10's, and it had no search of its own for other sites or paths.", "RPBE": "Converged in the same way at its own lattice constant (+1.0%), with a cutoff of 420 eV. Its points began at r²SCAN+rVV10's, and it had no search of its own for other sites or paths.", "search": "The learned potential PET-MAD-S v1.6.0 and then PET-OMAD-S v1.0.0, corrected to this case's 37 r²SCAN+rVV10 points, proposed the structures. From 25 unlike places it found 4 sites and traced 3 paths between sites, and 2 exchanges with one surface atom, of which DFT followed the lowest if it came within about 0.6 eV of the hops. Every energy here is DFT's, but which sites a saddle joins, and the stability of each point in other directions, rest on that corrected potential.", "left_out": "The energies have no zero-point or thermal part, and no spin–orbit coupling. The cell is neutral, and the surface has no defects but those named."}, "known_errors": ["Against 5 measured barriers along steps, r²SCAN+rVV10's median error is 35% (0.27 eV), and against 10 measured Ehrlich–Schwoebel barriers it is 0.15 eV (120% of their mean size), with 0.68 eV the worst. PBEsol's are 39% and 136%, and RPBE's 30% and 98%. Always guessing the median measured value would err by 18% and 0.05 eV (44%), so both miss our marks. It was noticed afterwards that one measured descent probably counts from a trap at the step's brink. Counted so, r²SCAN+rVV10's median error falls to 0.10 eV (85%), which still misses. Real steps have kinks, at which descent can be easier. On flat faces, mostly of metals, r²SCAN+rVV10's barriers have a median error of 26% against 87 measurements, which misses our mark of 20%.", "Against 26 measured adsorption energies of metal atoms, nearly all on metals, r²SCAN+rVV10's median error is 26% (0.53 eV; always guessing the measured median gives 15%), and it binds too strongly in 21. That misses our mark of 10%.", "A harder search from other starts, begun on another potential, was made for 7 random cases of this sort (1 slower one had not ended, and may do worse). It changed none of 27 barriers by over 0.03 eV, and 1 more had a value in only one of the searches. Rearranged structures are only met by chance, and it met one over 0.1 eV below the usual search's lowest in none of those cases.", "In 4 random cases at steps, one more layer with a finer k-mesh and more vacuum changed barriers by a mean of 0.02 eV (4% of their mean size) and at most 0.05 eV, and adsorption energies by a mean of 0.01 eV (1% or less of their mean size) and at most 0.01 eV. It changed one case's Ehrlich–Schwoebel barriers by more, from +0.09 to -0.06 eV by a hop, and from -0.07 to -0.16 by exchange. Wider terraces weren't tried. "], "meanings": "An adsorption energy is from the clean slab and the free atom, and is negative where the atom binds. The terrace's hop runs along the step, between the first and second rows behind the edge's own. A barrier for descending counts from the lowest site at the brink, or from the terrace's if the brink has none. An Ehrlich–Schwoebel barrier is the descent's saddle less that of the terrace's hop. In an exchange the adatom takes the place of an atom of the edge, and pushes it out to the step's foot. Exchange on the terrace and along the foot isn't covered, though on some (100) faces it is the terrace's easier move.", "doubts": ["Some of these results are doubtful; see the notes after them."], "energies_eV": {"barrier for hopping on the terrace": {"r²SCAN+rVV10": 0.464, "PBEsol": 0.434, "RPBE": 0.383}, "barrier for hopping along the step's foot": {"r²SCAN+rVV10": 0.413, "PBEsol": 0.386, "RPBE": 0.336}, "barrier for descending by a hop": {"r²SCAN+rVV10": 0.865, "PBEsol": 0.856, "RPBE": 0.721}, "Ehrlich–Schwoebel barrier, by a hop": {"r²SCAN+rVV10": 0.655, "PBEsol": 0.644, "RPBE": 0.554}, "barrier for descending by exchange": {"r²SCAN+rVV10": 1.043, "PBEsol": 1.012, "RPBE": 0.978}, "Ehrlich–Schwoebel barrier, by exchange": {"r²SCAN+rVV10": 0.833, "PBEsol": 0.801, "RPBE": 0.81}, "energy at the step's foot, from the terrace": {"r²SCAN+rVV10": -0.751, "PBEsol": -0.748, "RPBE": -0.591}, "adsorption energy at the step's foot": {"r²SCAN+rVV10": -5.432, "PBEsol": -5.484, "RPBE": -4.476}}, "agreement_between_methods": ["The barrier for hopping along the step's foot spans 0.077 eV among these 3 methods, or 20% of their mean size.", "The adsorption energy at the step's foot spans 1.008 eV among these 3 methods, or 20% of their mean size.", "Of descent by a hop and descent by exchange, descent by a hop is lower in r²SCAN+rVV10, PBEsol and RPBE.", "They agree on the sign of each energy that more than one of them gives."], "rates_per_second": {"about": "At 25, 100, 250 and 400 °C, for crossing one copy of that saddle from the site that its barrier counts from, by transition-state theory with no tunnelling or recrossing. Every method takes r²SCAN+rVV10's prefactors, which treat the adatom alone, on a held slab, as a quantum harmonic oscillator. The prefactors haven't been checked against measurements, and an error of 0.1 eV in a barrier changes a rate 49-fold at 25 °C and 5.6-fold at 400 °C.", "hopping on the terrace": {"prefactor": "2.0e12, 2.0e12, 2.0e12, 2.0e12 (from vibrations of 1.6, 2.8 and 4.3 THz at the site, and 2.4 and 4.2 THz across the saddle)", "r²SCAN+rVV10": "2.8e4, 1.1e6, 6.7e7, 6.6e8", "PBEsol": "9.1e4, 2.7e6, 1.3e8, 1.1e9", "RPBE": "6.7e5, 1.3e7, 4.0e8, 2.7e9", "fastest_over_slowest": "23, 12, 6, 4"}, "hopping along the step's foot": {"prefactor": "1.9e12, 1.9e12, 1.9e12, 1.9e12 (from vibrations of 1.9, 3.4 and 4.0 THz at the site, and 3.4 and 4.0 THz across the saddle)", "r²SCAN+rVV10": "2.0e5, 5.0e6, 2.0e8, 1.5e9", "PBEsol": "5.7e5, 1.2e7, 3.6e8, 2.4e9", "RPBE": "4.0e6, 5.5e7, 1.1e9, 5.8e9", "fastest_over_slowest": "20, 11, 5.5, 3.8"}, "descending by a hop": {"prefactor": "1.9e12, 1.9e12, 1.9e12, 1.9e12 (from vibrations of 1.6, 2.7 and 4.3 THz at the site, and 2.2 and 4.2 THz across the saddle)", "r²SCAN+rVV10": "4.6e-3, 4.0e0, 9.0e3, 6.4e5", "PBEsol": "6.6e-3, 5.3e0, 1.1e4, 7.5e5", "RPBE": "1.3e0, 3.5e2, 2.2e5, 7.7e6", "fastest_over_slowest": "2.7e2, 88, 24, 12"}, "descending by exchange": {"prefactor": "2.0e12, 2.0e12, 2.0e12, 2.0e12 (assumed to be that for hopping on the terrace, so these rates may be tenfold off or more)", "r²SCAN+rVV10": "4.6e-6, 1.6e-2, 1.8e2, 3.1e4", "PBEsol": "1.6e-5, 4.2e-2, 3.5e2, 5.2e4", "RPBE": "5.8e-5, 1.2e-1, 7.5e2, 9.4e4", "fastest_over_slowest": "13, 7.5, 4.2, 3.1"}}, "sites_and_saddles_in_r²SCAN+rVV10": {"terrace site": {"nearest_neighbours_A": "2 Mo at 2.74, 2 Mo at 3.08", "distance_beyond_the_edge's_row_A": -3.74, "height_over_the_edge's_row_A": 2.28, "most_displaced_atom_of_the_slab": "Mo, by 0.09 Å", "adatom's_Bader_charge_e": -0.16, "adatom's_Hirshfeld_moment_muB": 0.0, "cell's_moment_muB": 0.97, "change_in_the_work_function_eV": 0.07, "atoms_around_the_adatom_A": "Sn 0.00 0.00 0.00; Mo 0.93 0.91 -2.40; Mo -0.95 -1.70 -1.92; Mo 1.82 -1.63 -1.87; Mo -1.83 0.87 -2.32; Mo -0.03 -0.82 -4.24"}, "saddle on the terrace": {"energy_over_the_terrace_site_eV": 0.464, "nearest_neighbours_A": "1 Mo at 2.73, 1 Mo at 2.75", "distance_beyond_the_edge's_row_A": -3.75, "height_over_the_edge's_row_A": 2.39, "most_displaced_atom_of_the_slab": "Mo, by 0.12 Å", "adatom's_Bader_charge_e": -0.06, "adatom's_Hirshfeld_moment_muB": 0.0, "cell's_moment_muB": 0.98, "change_in_the_work_function_eV": 0.06, "adatom's_rough_share_of_the_motion_along_the_path": 0.97, "atoms_around_the_adatom_A": "Sn 0.00 0.00 0.00; Mo -0.48 0.91 -2.53; Mo 0.46 -1.78 -2.04; Mo 2.22 0.80 -2.46; Mo -2.25 -1.63 -2.00; Mo -3.18 0.85 -2.47; Mo 3.17 -1.68 -2.01"}, "site at the brink": {"energy_over_the_terrace_site_eV": 0.254, "nearest_neighbours_A": "1 Mo at 2.73, 1 Mo at 2.75, 1 Mo at 3.03, 1 Mo at 3.10", "distance_beyond_the_edge's_row_A": -1.18, "height_over_the_edge's_row_A": 2.25, "most_displaced_atom_of_the_slab": "Mo, by 0.11 Å", "adatom's_Bader_charge_e": -0.16, "adatom's_Hirshfeld_moment_muB": 0.0, "cell's_moment_muB": 1.01, "change_in_the_work_function_eV": 0.14, "atoms_around_the_adatom_A": "Sn 0.00 0.00 0.00; Mo 1.01 0.93 -2.36; Mo -0.90 -1.67 -1.99; Mo -1.74 0.89 -2.32; Mo 1.87 -1.54 -1.94; Mo 0.01 -0.83 -4.20"}, "saddle of the descent by a hop": {"energy_over_the_terrace_site_eV": 1.12, "nearest_neighbours_A": "1 Mo at 2.72, 1 Mo at 2.75", "distance_beyond_the_edge's_row_A": 1.01, "height_over_the_edge's_row_A": 2.12, "most_displaced_atom_of_the_slab": "Mo, by 0.07 Å", "adatom's_Bader_charge_e": -0.06, "adatom's_Hirshfeld_moment_muB": 0.0, "cell's_moment_muB": 1.05, "change_in_the_work_function_eV": 0.19, "adatom's_rough_share_of_the_motion_along_the_path": 0.99, "atoms_around_the_adatom_A": "Sn 0.00 0.00 0.00; Mo 1.40 0.59 -2.25; Mo -1.43 0.61 -2.26; Mo 0.41 3.04 -2.66; Mo 0.41 -1.19 -3.97; Mo 4.04 0.57 -2.25; Mo -2.31 3.09 -2.67; Mo -4.09 0.58 -2.26"}, "saddle of the descent by exchange": {"energy_over_the_terrace_site_eV": 1.298, "nearest_neighbours_A": "1 Mo at 2.76, 1 Mo at 2.79, 1 Mo at 2.89, 1 Mo at 3.10", "distance_beyond_the_edge's_row_A": -0.8, "height_over_the_edge's_row_A": 1.84, "most_displaced_atom_of_the_slab": "Mo, by 1.21 Å, with its neighbours 1 Mo at 2.43, 1 Mo at 2.45, 1 Mo at 2.54, 1 Sn at 2.79, 1 Mo at 2.88 Å", "adatom's_Bader_charge_e": -0.29, "adatom's_Hirshfeld_moment_muB": 0.0, "cell's_moment_muB": 0.99, "change_in_the_work_function_eV": 0.14, "adatom's_rough_share_of_the_motion_along_the_path": 0.15, "atoms_around_the_adatom_A": "Sn 0.00 0.00 0.00; Mo -1.11 1.47 -2.05; Mo 0.27 -2.25 -1.63; Mo 1.61 1.35 -1.99; Mo 2.49 -1.04 -1.52; Mo -2.75 -1.08 -1.67; Mo 0.68 -0.42 -3.81"}, "site at the step's foot": {"energy_over_the_terrace_site_eV": -0.751, "nearest_neighbours_A": "1 Mo at 2.81, 1 Mo at 2.82, 1 Mo at 2.85, 1 Mo at 3.11, 2 Mo at 3.17", "distance_beyond_the_edge's_row_A": 2.67, "height_over_the_edge's_row_A": 0.22, "most_displaced_atom_of_the_slab": "Mo, by 0.12 Å", "adatom's_Bader_charge_e": -0.25, "adatom's_Hirshfeld_moment_muB": 0.0, "cell's_moment_muB": 1.05, "change_in_the_work_function_eV": 0.08, "atoms_around_the_adatom_A": "Sn 0.00 0.00 0.00; Mo 0.93 0.83 -2.52; Mo -0.93 -1.73 -2.01; Mo -0.96 2.59 -0.70; Mo -1.85 0.78 -2.38; Mo 1.81 2.51 -0.69; Mo 1.79 -1.69 -1.99"}, "saddle along the step's foot": {"energy_over_the_terrace_site_eV": -0.338, "nearest_neighbours_A": "1 Mo at 2.78, 2 Mo at 2.81", "distance_beyond_the_edge's_row_A": 2.74, "height_over_the_edge's_row_A": 0.33, "most_displaced_atom_of_the_slab": "Mo, by 0.11 Å", "adatom's_Bader_charge_e": -0.12, "adatom's_Hirshfeld_moment_muB": 0.0, "cell's_moment_muB": 1.08, "change_in_the_work_function_eV": 0.07, "adatom's_rough_share_of_the_motion_along_the_path": 0.96, "atoms_around_the_adatom_A": "Sn 0.00 0.00 0.00; Mo 0.54 -1.70 -2.13; Mo -0.37 0.88 -2.64; Mo 0.53 2.65 -0.80; Mo -2.16 -1.64 -2.14; Mo -2.16 2.59 -0.83; Mo 2.34 0.85 -2.54; Mo -3.10 0.84 -2.53"}}, "clean_surface": {"work_function_eV": {"r²SCAN+rVV10": 4.47, "PBEsol": 4.47, "RPBE": 4.2}, "largest_Hirshfeld_moment_of_an_atom_muB": {"r²SCAN+rVV10": 0.27, "PBEsol": 0.0, "RPBE": 0.0}}, "free_atom": {"moment_muB": {"r²SCAN+rVV10": 2.0, "PBEsol": 2.0, "RPBE": 2.0}, "has_fractional_occupations_in": ["PBEsol"]}, "notes_on_the_results": {"doubts": ["The clean slab is magnetic in r²SCAN+rVV10 (up to 0.27 μB on an atom), but not in PBEsol and RPBE. That magnetism may be an error of the functional, which its values then carry."]}, "run_times": ["r²SCAN+rVV10 relaxation of a bulk metal in the DFT code (1 atoms): 9 s on 8 vCPUs (AMD EPYC).", "r²SCAN+rVV10 relaxation of a clean slab (80 atoms): 1,062 s on 16 vCPUs (AMD EPYC).", "search for sites and paths on the learned potential PET-MAD-S v1.6.0 (81 atoms): 224 s on 8 vCPUs (AMD EPYC).", "r²SCAN+rVV10 single points that steer the search in the DFT code, 5 runs (81 atoms): 84 to 970 s each on 16 vCPUs (AMD EPYC, Intel Xeon).", "search for sites and paths on the learned potential PET-OMAD-S v1.0.0, corrected to the DFT points so far, 3 runs (81 atoms): 139 to 359 s each on 8 vCPUs (AMD EPYC).", "r²SCAN+rVV10 points that settle a minimum, and its search for lower states, in the DFT code, 3 runs (81 atoms): 1,300 to 2,761 s each on 16 vCPUs (AMD EPYC, Intel Xeon).", "r²SCAN+rVV10 points that settle a saddle, and its search for lower states, in the DFT code, 4 runs (81 atoms): 2,093 to 4,282 s each on 16 vCPUs (Intel Xeon).", "r²SCAN+rVV10 single point of a clean slab, with the search for lower states, in the DFT code (80 atoms): 1,233 s on 16 vCPUs (AMD EPYC).", "r²SCAN+rVV10 states of a free atom in the DFT code (1 atoms): 148 s on 8 vCPUs (AMD EPYC).", "r²SCAN+rVV10 single points for the adatom's vibrations in the DFT code, 6 runs (81 atoms): 925 to 1,623 s each on 16 vCPUs (AMD EPYC, AMD EPYC 9755, Intel Xeon, Intel Xeon 6975P-C).", "PBEsol relaxation of a bulk metal in the DFT code (1 atoms): 7 s on 8 vCPUs (AMD EPYC).", "PBEsol relaxation of a clean slab, 2 runs (80 atoms): 63 to 334 s each on 16 vCPUs (AMD EPYC).", "PBEsol single point of a clean slab, with the search for lower states, in the DFT code (80 atoms): 290 s on 16 vCPUs (AMD EPYC).", "PBEsol states of a free atom in the DFT code (1 atoms): 70 s on 8 vCPUs (AMD EPYC).", "PBEsol points that settle a minimum, and its search for lower states, in the DFT code, 3 runs (81 atoms): 372 to 481 s each on 16 vCPUs (AMD EPYC).", "PBEsol points that settle a saddle, and its search for lower states, in the DFT code, 4 runs (81 atoms): 513 to 2,051 s each on 16 vCPUs (AMD EPYC, Intel Xeon).", "RPBE relaxation of a bulk metal in the DFT code (1 atoms): 7 s on 8 vCPUs (AMD EPYC).", "RPBE relaxation of a clean slab, 2 runs (80 atoms): 54 to 359 s each on 16 vCPUs (AMD EPYC).", "RPBE single point of a clean slab, with the search for lower states, in the DFT code (80 atoms): 329 s on 16 vCPUs (AMD EPYC).", "RPBE states of a free atom in the DFT code (1 atoms): 39 s on 8 vCPUs (AMD EPYC).", "RPBE points that settle a minimum, and its search for lower states, in the DFT code, 3 runs (81 atoms): 406 to 596 s each on 16 vCPUs (AMD EPYC).", "RPBE points that settle a saddle, and its search for lower states, in the DFT code, 4 runs (81 atoms): 477 to 2,604 s each on 16 vCPUs (AMD EPYC, Intel Xeon)."]}